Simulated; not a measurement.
{"formula": "CoAsO4", "space_group": "I4_1md", "property": "band gap under pressure", "method": {"name": "r²SCAN+U (U = 2.3 eV on Co), from cells of slightly less and more volume with the shape and atoms relaxed, at 0 K", "program": "dft", "known_error": "In our tests of r²SCAN on nine mostly stiff crystals without moments, the gap's dE/d ln V was on average 1.0 eV from the measured one and its dE/dP 7 meV per GPa, though a soft crystal's error per GPa can be many times that."}, "notes": ["The remaining notes are on the crystal's structure and ground state.", "In a compound of low-spin Fe, Co or Ni without moments, the gap in r²SCAN+U can be too wide as well as too narrow."], "caution": "The crystal's structure or ground state is in some doubt; see the notes after the results.", "values": {"gap_slope_with_pressure_meV_per_GPa": 20.3, "gap_slope_with_log_volume_eV": -4.91, "least_direct_gap_slope_with_log_volume_eV": -3.44, "hydrostatic_bulk_modulus_GPa": 242}, "structure": {"cell": {"a": 6.149, "c": 5.677}, "sites": [["Co", "4a", 0, 0, 0], ["As", "4a", 0, 0, 0.4877], ["O", "8b", 0, 0.1908, 0.7369], ["O", "8b", 0, 0.1927, 0.2533]], "relaxed_in": "r²SCAN+U (U = 2.3 eV on Co)", "starting_structure": "a calculated one from the Alexandria database"}, "ground_state": {"method": "r²SCAN+U", "program": "dft", "energy_above_hull_meV_per_atom": 29, "band_gap_eV": 2.01, "magnetic_order": "none"}, "notes_on_the_results": {"notes": ["With 2% less and more volume (steps of 0.02 in ln V), and the shape and atoms relaxed, the pressure changes by +5.11 and −4.58 GPa, which is a bulk modulus of 242 GPa. Each 1% of volume changes a by 0.40% and c by 0.20%.", "The r²SCAN+U gap changes by +103 meV when squeezed and by −93 meV when stretched, so dE/d ln V is −4.91 eV and dE/dP is 20.3 meV per GPa.", "The least direct gap changes by +70 meV when squeezed and by −68 meV when stretched, so its dE/d ln V is −3.44 eV and its dE/dP is 14.2 meV per GPa.", "The remaining notes are on the crystal's structure and ground state.", "Learned potentials relaxed some other structures of this formula and put them higher, and DFT didn't calculate them, so one may still be lower."]}, "run_times": {"this_property": ["r²SCAN+U relaxation in a fixed cell, 5 runs (12 atoms, 7×7×7 k-mesh): from 7 s (2 steps) to 15 s (5 steps) on 16 vCPUs (AMD EPYC), summing to 48 s.", "r²SCAN+U single point with band energies, 3 runs (12 atoms, 7×7×7 k-mesh, bands at 39 k-points): 8 to 14 s each on 4 vCPUs (AMD EPYC), summing to 33 s.", "Together these used 15 vCPU-minutes."]}}